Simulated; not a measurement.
{"formula": "BiGaSnO5", "space_group": "C2/c", "property": "infrared spectrum", "method": {"name": "r²SCAN, from the harmonic vibrations at Γ and the Born charges", "program": "dft", "known_error": "In our tests of r²SCAN on 200 measured infrared and Raman lines of 41 crystals, half of the frequencies were within 1.6% and nine in ten within 7%, soft ones worst, but no intensity was compared with a measurement."}, "notes": ["By symmetry, the optical modes are 9Ag + 12Bg, seen in Raman spectra alone; and 11Au + 13Bu, seen in infrared spectra alone.", "Only a few kinds of bond are examined in naming a mode's motion, so it may also stretch others.", "The lines are at their harmonic, transverse frequencies, and a negative one is imaginary. Stability away from Γ wasn't calculated. Intensities are areas, averaged over directions and for a mole of the formula as it's written. A relative one has the largest as 100, and is null where symmetry forbids the line. Brackets give the direction of the field that is absorbed. Only the main shares of the kinetic energy are given.", "The values leave out spin–orbit coupling.", "The remaining notes are on the crystal's structure and ground state.", "With spin–orbit coupling a gap in r²SCAN is usually too narrow, so it needn't be nearer the real one than the gap without."], "caution": "Some of these results are doubtful; see the notes after them.", "structure": {"cell": {"a": 6.805, "b": 9.292, "c": 7.356, "beta": 113.64}, "sites": [["Bi", "4e", 0, 0.3271, 0.25], ["Ga", "4e", 0, 0.6787, 0.25], ["Sn", "4a", 0, 0, 0], ["O", "4e", 0, 0.086, 0.25], ["O", "8f", 0.111, 0.2085, 0.6067], ["O", "8f", 0.1865, 0.4462, 0.9302]], "relaxed_in": "r²SCAN", "starting_structure": "a calculated one from the Alexandria database"}, "values": {"infrared_active_lines": 24, "strongest_line_cm-1": null, "as_calculated_for_the_unstable_structure": {"strongest_line_cm-1": 389, "its_intensity_km_per_mol": 717, "total_intensity_km_per_mol": 6681, "highest_polar_longitudinal_frequency_cm-1": 754, "lines": [{"frequency_cm-1": -97, "symmetry": "Bu (⊥ b)", "relative_intensity": 85, "raman_active": false, "kinetic_energy": "Bi 47%, O 35%"}, {"frequency_cm-1": -92, "symmetry": "Bg", "relative_intensity": null, "raman_active": true, "kinetic_energy": "O 86%"}, {"frequency_cm-1": -16, "symmetry": "Bg", "relative_intensity": null, "raman_active": true, "kinetic_energy": "Bi 83%, O 16%"}, {"frequency_cm-1": 44, "symmetry": "Au (∥ b)", "relative_intensity": 56, "raman_active": false, "kinetic_energy": "O 37%, Bi 33%, Sn 25%"}, {"frequency_cm-1": 65, "symmetry": "Bu (⊥ b)", "relative_intensity": 15, "raman_active": false, "kinetic_energy": "Bi 41%, Sn 38%, O 17%"}, {"frequency_cm-1": 79, "symmetry": "Bg", "relative_intensity": null, "raman_active": true, "kinetic_energy": "Bi 49%, O 27%, Ga 24%"}, {"frequency_cm-1": 89, "symmetry": "Ag", "relative_intensity": null, "raman_active": true, "kinetic_energy": "Bi 90%"}, {"frequency_cm-1": 121, "symmetry": "Bg", "relative_intensity": null, "raman_active": true, "kinetic_energy": "Bi 50%, O 37%"}, {"frequency_cm-1": 148, "symmetry": "Bu (⊥ b)", "relative_intensity": 14, "raman_active": false, "kinetic_energy": "Sn 51%, O 33%"}, {"frequency_cm-1": 163, "symmetry": "Ag", "relative_intensity": null, "raman_active": true, "kinetic_energy": "O 62%, Ga 32%"}, {"frequency_cm-1": 176, "symmetry": "Au (∥ b)", "relative_intensity": 19, "raman_active": false, "kinetic_energy": "Sn 61%, O 26%"}, {"frequency_cm-1": 186, "symmetry": "Bu (⊥ b)", "relative_intensity": 0, "raman_active": false, "kinetic_energy": "O 52%, Ga 38%"}, {"frequency_cm-1": 189, "symmetry": "Bg", "relative_intensity": null, "raman_active": true, "kinetic_energy": "Ga 77%, O 19%"}, {"frequency_cm-1": 193, "symmetry": "Bu (⊥ b)", "relative_intensity": 33, "raman_active": false, "kinetic_energy": "Sn 49%, O 33%"}, {"frequency_cm-1": 210, "symmetry": "Au (∥ b)", "relative_intensity": 61, "raman_active": false, "kinetic_energy": "O 60%, Ga 21%"}, {"frequency_cm-1": 214, "symmetry": "Bu (⊥ b)", "relative_intensity": 90, "raman_active": false, "kinetic_energy": "O 59%, Ga 34%"}, {"frequency_cm-1": 230, "symmetry": "Ag", "relative_intensity": null, "raman_active": true, "kinetic_energy": "O 65%, Ga 35%"}, {"frequency_cm-1": 242, "symmetry": "Au (∥ b)", "relative_intensity": 26, "raman_active": false, "kinetic_energy": "Sn 58%, O 25%, Ga 16%"}, {"frequency_cm-1": 245, "symmetry": "Bu (⊥ b)", "relative_intensity": 4, "raman_active": false, "kinetic_energy": "O 61%, Sn 31%"}, {"frequency_cm-1": 252, "symmetry": "Bg", "relative_intensity": null, "raman_active": true, "kinetic_energy": "O 67%, Ga 32%"}, {"frequency_cm-1": 272, "symmetry": "Au (∥ b)", "relative_intensity": 0, "raman_active": false, "kinetic_energy": "Sn 64%, O 17%, Ga 16%"}, {"frequency_cm-1": 276, "symmetry": "Bu (⊥ b)", "relative_intensity": 32, "raman_active": false, "kinetic_energy": "O 61%, Sn 32%"}, {"frequency_cm-1": 291, "symmetry": "Ag", "relative_intensity": null, "raman_active": true, "kinetic_energy": "O 97%"}, {"frequency_cm-1": 312, "symmetry": "Bg", "relative_intensity": null, "raman_active": true, "kinetic_energy": "O 90%"}, {"frequency_cm-1": 348, "symmetry": "Au (∥ b)", "relative_intensity": 56, "raman_active": false, "kinetic_energy": "O 74%, Sn 15%"}, {"frequency_cm-1": 367, "symmetry": "Bg", "relative_intensity": null, "raman_active": true, "kinetic_energy": "O 84%, Ga 15%"}, {"frequency_cm-1": 370, "symmetry": "Ag", "relative_intensity": null, "raman_active": true, "kinetic_energy": "O 87%"}, {"frequency_cm-1": 373, "symmetry": "Bu (⊥ b)", "relative_intensity": 23, "raman_active": false, "kinetic_energy": "O 80%"}, {"frequency_cm-1": 389, "symmetry": "Bu (⊥ b)", "relative_intensity": 100, "raman_active": false, "kinetic_energy": "O 62%, Ga 21%, Sn 17%"}, {"frequency_cm-1": 390, "symmetry": "Au (∥ b)", "relative_intensity": 21, "raman_active": false, "kinetic_energy": "O 76%, Sn 22%"}, {"frequency_cm-1": 418, "symmetry": "Au (∥ b)", "relative_intensity": 7, "raman_active": false, "kinetic_energy": "O 89%"}, {"frequency_cm-1": 421, "symmetry": "Bg", "relative_intensity": null, "raman_active": true, "kinetic_energy": "O 91%"}, {"frequency_cm-1": 421, "symmetry": "Ag", "relative_intensity": null, "raman_active": true, "kinetic_energy": "O 100%"}, {"frequency_cm-1": 495, "symmetry": "Ag", "relative_intensity": null, "raman_active": true, "kinetic_energy": "O 95%"}, {"frequency_cm-1": 509, "symmetry": "Au (∥ b)", "relative_intensity": 56, "raman_active": false, "kinetic_energy": "O 93%"}, {"frequency_cm-1": 597, "symmetry": "Bg", "relative_intensity": null, "raman_active": true, "kinetic_energy": "O 91%", "motion": "stretches Ga–O"}, {"frequency_cm-1": 611, "symmetry": "Bu (⊥ b)", "relative_intensity": 83, "raman_active": false, "kinetic_energy": "O 90%", "motion": "stretches Ga–O"}, {"frequency_cm-1": 628, "symmetry": "Bg", "relative_intensity": null, "raman_active": true, "kinetic_energy": "O 93%", "motion": "stretches Ga–O"}, {"frequency_cm-1": 642, "symmetry": "Ag", "relative_intensity": null, "raman_active": true, "kinetic_energy": "O 91%", "motion": "stretches Ga–O"}, {"frequency_cm-1": 644, "symmetry": "Au (∥ b)", "relative_intensity": 53, "raman_active": false, "kinetic_energy": "O 90%", "motion": "stretches Ga–O"}, {"frequency_cm-1": 680, "symmetry": "Bu (⊥ b)", "relative_intensity": 82, "raman_active": false, "kinetic_energy": "O 91%", "motion": "stretches Ga–O"}, {"frequency_cm-1": 737, "symmetry": "Bu (⊥ b)", "relative_intensity": 14, "raman_active": false, "kinetic_energy": "O 93%"}, {"frequency_cm-1": 749, "symmetry": "Au (∥ b)", "relative_intensity": 3, "raman_active": false, "kinetic_energy": "O 97%", "motion": "stretches Ga–O"}, {"frequency_cm-1": 751, "symmetry": "Ag", "relative_intensity": null, "raman_active": true, "kinetic_energy": "O 99%", "motion": "stretches Ga–O"}, {"frequency_cm-1": 774, "symmetry": "Bg", "relative_intensity": null, "raman_active": true, "kinetic_energy": "O 96%"}]}}, "ground_state": {"method": "r²SCAN", "program": "dft", "energy_above_hull_meV_per_atom": 61, "magnetic_order": "none"}, "notes_on_the_results": {"notes": ["The second strongest line, at 214 cm⁻¹, is 90% as strong as the strongest, so a small error could make them change places. No line or strength counts as a value, since the structure is unstable.", "The Born charges, as means over directions and each element's atoms, are 4.84 for Bi, 2.92 for Ga, 4.24 for Sn and −2.40 for O. A line's dipole needn't follow from the mean Born charges, since their principal values run from 3.20 to 5.69 for Bi, from 3.28 to 5.06 for Sn and from −3.16 to −1.35 for O.", "An imaginary frequency means that in r²SCAN the crystal would distort along that vibration. Moving the atoms along the vibration at 97i cm⁻¹ would lower the space group to Cc.", "The remaining notes are on the crystal's structure and ground state.", "Without spin–orbit coupling, a wide gap in r²SCAN of an oxide of Bi is typically within about 10% of the measured edge of absorption."]}, "run_times": {"this_property": ["r²SCAN DFPT Γ-point phonons, permittivity and Born charges with their ground state (16 atoms, 84 k-points, further k-points of its own for the field's response): 2.2 min on 16 vCPUs (Intel Xeon)."]}}